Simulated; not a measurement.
{"material": "amorphous Si₅₂Ge₃₃Sr₁₅ oxide", "family": "silicate glasses and oxynitrides", "design": {"base": "Si", "second": "Ge", "second_percent": 33, "third": "Sr", "third_percent": 15, "fourth": null, "fourth_percent": 0, "nitrogen": 0}, "nominal_atomic_percent": {"Ge": 11.58, "O": 64.91, "Si": 18.25, "Sr": 5.26}, "method": "One cell of this glass, which learned potentials quenched from the melt and DFT then relaxed. One cell's values scatter about the glass's. Springs kept the hot anions from pairing. So fast a quench leaves more disorder than a real glass has, and the composition may really crystallise or unmix. VASP then calculated the cells in r²SCAN+rVV10 at one k-point, without spin. A cell counts as relaxed if no force is over 0.15 eV/Å. A learned potential proposes how the ions follow a strain or a field, and directions in which it slides are pinned. That can leave one cell's modulus a fifth too high. The moduli are Voigt's averages, an upper bound. Neighbours are counted within 1.32 times the cation's usual distance to its three nearest anions, and their means are over the cations. The mean bond length averages each kind of bond's median. The formation energy is from the elements' crystals and molecules, whose runs had their own cutoff and k-meshes, with no correction. The electrons' responses are plain r²SCAN's. The spectrum is of independent electrons on a finer mesh, with the empty bands raised by HSE06's shift. Tauc's line is fitted where α is 30,000 to 200,000 per cm, and no gap is given where it ends well below the cells' lowest transitions. The index is at 633 nm, from ε∞ in a finite field, with that spectrum's dispersion.", "check_against_measurements": {"summary": "Against measurements on dense films and bulk glasses of oxides and oxynitrides, this method's mean error, and its root-mean-square error in a change, were: density 1% low and 5% (45 cases); Young's modulus 18% low and 21% (29 cases); index 1% high and 3% (34 cases); dielectric constant κ 3% low and 37% (76 cases); Tauc gap 13% low and 23% (31 cases, and 1 with no value). Over amorphous materials of all sorts, they were 1% high and 2% for 50 bond lengths, and 1% high and 13% for 53 coordination numbers. No formation energy or thermal conductivity was compared.", "properties": {"density": {"bar": "met", "least_change_taken_as_resolved": "12%"}, "Young's modulus": {"bar": "missed, with an error in a change of 21% (23% among films), against a bar of 11% and 64% for predicting no change", "least_change_taken_as_resolved": "26%"}, "refractive index": {"bar": "missed, with an error in a change of 4.1% among films, against a bar of 3.5% and 19% for predicting no change", "least_change_taken_as_resolved": "7%"}, "dielectric constant κ": {"bar": "missed, with an error in a change of 37% (45% among films), against a bar of 15% and 90% for predicting no change", "least_change_taken_as_resolved": "57%"}, "Tauc gap": {"bar": "missed, with an error in a change of 23%, against a bar of 9% and 39% for predicting no change", "least_change_taken_as_resolved": "26%"}, "mean bond length": {"bar": "missed, with an error in a change of 2.7% among films, against a bar of 2% and 22% for predicting no change", "least_change_taken_as_resolved": "4%"}, "mean coordination number": {"bar": "missed, with an error in a change of 13% (15% among films), against a bar of 10% and 69% for predicting no change", "least_change_taken_as_resolved": "17%"}}}, "atoms_in_the_cell": {"Ge": 12, "O": 65, "Si": 18, "Sr": 5}, "density_g_per_cm3": 3.08, "youngs_modulus_gpa": 61.943, "mean_coordination": 4.457, "mean_bond_length_angstrom": 1.883, "formation_energy_ev_per_atom": -2.589, "static_dielectric_constant": 5.674, "refractive_index": 1.56, "tauc_gap_ev": 5.552, "bulk_modulus_gpa": 39.869, "shear_modulus_gpa": 24.956, "electronic_dielectric_constant": 2.398, "hse06_gap_between_levels_at_gamma_ev": 4.67, "failures": [], "structure_from_the_learned_potential": {"cubic_cell_side_angstrom": 11.602, "positions_angstrom": {"Ge": [[11.153, 9.935, 1.625], [1.113, 6.838, 6.057], [0.197, 2.493, 3.575], [3.541, 8.972, 3.572], [2.492, 9.128, 0.734], [3.976, 4.664, 0.453], [10.876, 7.326, 8.597], [9.37, 3.521, 1.365], [3.607, 9.05, 6.531], [1.05, 9.536, 7.702], [3.612, 4.845, 8.926], [10.986, 1.364, 0.101]], "O": [[5.577, 2.579, 2.962], [0.805, 4.005, 4.233], [7.139, 9.003, 0.745], [3.643, 6.335, 0.22], [10.301, 2.87, 2.734], [0.65, 7.661, 4.559], [11.17, 9.876, 3.412], [9.697, 8.544, 8.185], [7.267, 4.084, 7.534], [5.167, 9.493, 3.171], [1.981, 4.415, 8.603], [5.668, 7.624, 10.672], [11.46, 1.236, 4.675], [1.937, 11.59, 10.39], [3.072, 10.743, 0.959], [4.172, 4.023, 10.401], [6.48, 8.442, 5.315], [7.861, 10.335, 7.598], [2.678, 10.244, 7.506], [7.36, 7.689, 7.691], [2.145, 2.983, 6.325], [4.248, 10.543, 5.624], [11.336, 6.504, 7.085], [0.335, 9.849, 5.996], [2.218, 5.547, 5.743], [9.659, 9.131, 1.281], [2.091, 9.965, 4.035], [6.608, 11.074, 4.676], [11.207, 0.041, 1.232], [4.692, 4.16, 7.747], [3.149, 8.598, 10.807], [7.652, 1.053, 9.003], [2.608, 4.022, 1.291], [3.476, 3.669, 4.239], [0.551, 8.458, 9.013], [5.499, 4.549, 1.257], [1.606, 1.941, 2.646], [11.402, 3.464, 7.479], [7.71, 9.111, 9.893], [0.744, 9.034, 0.758], [10.391, 6.229, 9.844], [3.662, 8.033, 5.024], [3.761, 6.554, 9.188], [9.434, 2.135, 0.257], [4.923, 8.393, 7.436], [2.052, 8.002, 6.988], [7.838, 9.19, 3.296], [3.003, 8.184, 2.124], [4.558, 1.354, 4.995], [8.158, 11.28, 1.786], [5.824, 3.662, 5.374], [3.131, 1.646, 0.452], [1.644, 1.747, 8.462], [9.847, 5.019, 0.602], [4.677, 0.074, 10.568], [5.998, 0.483, 7.035], [8.143, 6.779, 11.139], [11.109, 1.02, 10.003], [7.817, 3.651, 2.134], [5.823, 6.082, 6.328], [8.554, 1.042, 6.48], [0.37, 11.099, 8.202], [8.477, 4.327, 10.063], [6.398, 2.218, 0.382], [0.618, 2.58, 0.341]], "Si": [[0.642, 9.293, 4.495], [1.294, 3.193, 7.757], [8.208, 9.701, 1.783], [5.99, 4.52, 6.746], [4.091, 7.3, 10.601], [4.876, 2.85, 4.379], [7.182, 8.052, 11.025], [5.388, 0.081, 5.615], [2.166, 4.071, 5.097], [6.126, 7.618, 6.661], [9.181, 5.554, 10.764], [6.489, 9.51, 4.125], [3.31, 0.199, 11.302], [6.332, 3.172, 1.632], [7.58, 0.359, 7.548], [8.154, 8.944, 8.326], [2.01, 2.517, 1.185], [0.908, 0.548, 9.29]], "Sr": [[9.123, 0.476, 4.209], [9.286, 2.919, 8.072], [6.934, 0.011, 11.195], [6.41, 3.094, 9.693], [1.945, 0.472, 5.817]]}}, "structure_relaxed_by_dft": {"cubic_cell_side_angstrom": 11.547, "positions_angstrom": {"Ge": [[11.127, 9.956, 1.628], [1.123, 6.781, 5.972], [0.18, 2.479, 3.559], [3.543, 8.961, 3.566], [2.577, 9.228, 0.677], [3.918, 4.704, 0.472], [10.813, 7.18, 8.517], [9.288, 3.521, 1.35], [3.603, 8.963, 6.541], [1.046, 9.398, 7.722], [3.522, 4.819, 8.871], [10.92, 1.403, 0.107]], "O": [[5.583, 2.498, 2.963], [0.788, 4.01, 4.183], [7.119, 9.006, 0.732], [3.675, 6.389, 0.223], [10.22, 2.845, 2.716], [0.687, 7.631, 4.485], [11.123, 9.855, 3.408], [9.719, 8.494, 8.138], [7.156, 3.92, 7.583], [5.178, 9.47, 3.18], [1.897, 4.342, 8.557], [5.661, 7.638, 10.547], [11.418, 1.208, 4.657], [1.962, 0.08, 10.361], [3.329, 10.788, 0.834], [4.075, 4.033, 10.37], [6.471, 8.356, 5.311], [7.866, 10.254, 7.483], [2.666, 10.142, 7.54], [7.382, 7.618, 7.682], [2.109, 2.954, 6.257], [4.256, 10.463, 5.666], [11.265, 6.429, 6.964], [0.359, 9.77, 6.006], [2.262, 5.513, 5.68], [9.655, 9.111, 1.25], [2.095, 9.967, 4.024], [6.623, 10.996, 4.708], [11.137, 0.13, 1.286], [4.576, 4.105, 7.683], [3.161, 8.631, 10.685], [7.681, 0.942, 9.027], [2.515, 4.123, 1.307], [3.46, 3.605, 4.175], [0.583, 8.239, 9.006], [5.412, 4.515, 1.309], [1.584, 1.947, 2.611], [11.269, 3.416, 7.383], [7.723, 9.116, 9.829], [0.824, 9.203, 0.691], [10.217, 6.016, 9.658], [3.645, 7.985, 4.997], [3.701, 6.527, 9.121], [9.346, 2.131, 0.241], [4.932, 8.31, 7.44], [2.059, 7.903, 6.962], [7.829, 9.081, 3.285], [3.014, 8.249, 2.07], [4.535, 1.305, 4.992], [8.149, 11.232, 1.853], [5.795, 3.607, 5.356], [3.13, 1.775, 0.446], [1.56, 1.659, 8.306], [9.804, 5.003, 0.579], [4.708, 0.44, 10.335], [6.012, 0.503, 7.042], [8.129, 6.796, 11.097], [11.046, 1.052, 9.953], [7.752, 3.685, 2.139], [5.836, 6.0, 6.346], [8.57, 1.078, 6.5], [0.312, 10.894, 8.315], [8.214, 4.257, 10.158], [6.369, 2.188, 0.405], [0.583, 2.65, 0.322]], "Si": [[0.652, 9.265, 4.483], [1.218, 3.144, 7.662], [8.204, 9.649, 1.8], [5.934, 4.431, 6.751], [4.08, 7.311, 10.502], [4.854, 2.792, 4.357], [7.165, 8.058, 10.95], [5.39, 0.06, 5.636], [2.162, 4.041, 5.031], [6.137, 7.536, 6.665], [9.038, 5.482, 10.715], [6.5, 9.438, 4.133], [3.38, 0.38, 11.17], [6.283, 3.157, 1.639], [7.604, 0.336, 7.533], [8.176, 8.9, 8.268], [1.97, 2.598, 1.178], [0.881, 0.513, 9.25]], "Sr": [[9.049, 0.615, 4.202], [9.217, 2.909, 8.239], [6.927, 11.544, 11.202], [6.14, 2.814, 9.611], [1.956, 0.443, 5.815]]}}, "run_times": ["melt and quench on the learned potential PET-MAD-S 1.6 (with VASP's single points, to correct its pressure), 6 runs (97 to 100 atoms): 6,847 to 11,941 s each on 4 vCPUs (AMD EPYC).", "r²SCAN+rVV10 relaxation in VASP, 6 runs (97 to 100 atoms): 869 to 5,633 s each on 16 vCPUs (AMD EPYC, Intel Xeon).", "r²SCAN response to a field in VASP, 4 runs (97 to 100 atoms): 1,258 to 2,878 s each on 16 vCPUs (AMD EPYC, Intel Xeon).", "r²SCAN response to a field in VASP (again, by damped steps, as the Born charges had missed their sum rule), 3 runs (99 to 100 atoms): 3,590 to 4,138 s each on 16 vCPUs (AMD EPYC).", "r²SCAN+rVV10 force constants in VASP, 4 runs (97 to 100 atoms): 1,132 to 1,821 s each on 16 vCPUs (AMD EPYC).", "r²SCAN+rVV10 elastic constants in VASP, 6 runs (97 to 100 atoms): 1,649 to 2,360 s each on 16 vCPUs (AMD EPYC, Intel Xeon).", "HSE06 levels in VASP, 4 runs (97 to 100 atoms): 199 to 600 s each on 16 vCPUs (AMD EPYC, Intel Xeon).", "r²SCAN optical spectrum in VASP, 4 runs (97 to 100 atoms): 732 to 2,353 s each on 16 vCPUs (AMD EPYC)."]}